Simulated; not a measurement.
{"formula": "EuMo(PO4)2", "space_group": "P-1", "property": "orbital make-up of the electronic states", "method": {"name": "r²SCAN+U (U = 2.7 eV on Mo), with Löwdin's projections of the states", "program": "our DFT code", "known_error": "In our tests on eleven compounds of Cr to Ni, VASP's U, which acts on other orbitals than our DFT code's, gave the d states 1 to 9 points more of the valence edge, in one made the lowest empty state another band's, and moved the d states' centre up by up to 0.4 eV and the anion's p down by up to 0.6 in the five where those were compared, while another choice of orbitals often changes a share by 10 to 60% of itself."}, "notes": ["Our DFT code projects the states on free atoms' orbitals, made orthogonal by Löwdin's method, and our own script averages over energy, so counts and shares are approximate.", "A shell's centre is the mean energy of the middle 80% of its filled states, over all its element's atoms, and its marks are the means around their 10% and 90% points. Its count includes its share of the bonds, so a formally empty shell has one too.", "What a shell has below the lowest energy that is counted, as in the 2s bands of N, O and F, is left out, so its count can be short.", "Energies are from the Fermi level, and states are counted down to −12 eV. A shell may have gaps between its marks, so its centre is a mean and needn't be a level. Weight in a distant band can pull a mark far out, and the centre too.", "The U lowers the filled states of the shell that it acts on and raises the empty ones, so these figures depend on its size.", "Densities of states are of both spins, and are converged to about 5%, except beside narrow peaks and in dips. Those at the Fermi level are averaged over about 0.1 eV, so beside a steep edge they take in its tail.", "The rest of the states lies in shells that aren't named, such as most elements' outer s, or in no orbital, as between the atoms. Most metals' empty p shells aren't projected on, so their neighbours' counts and shares take in part of that weight.", "The d shell of Eu is wide enough to take in part of the neighbours' states, so its weight in the filled states and at the Fermi level can be too high.", "These states are calculated without spin–orbit coupling, which would split Eu 4f.", "The remaining notes are on the crystal's structure and ground state.", "r²SCAN can make the volume of a compound of divalent Eu 5% too small. It also binds trivalent Eu too weakly, by about 0.6 eV for each Eu atom beyond its usual error, in our test against measurement.", "r²SCAN+U can choose the wrong magnetic order, or give one to a crystal that really has none."], "caution": "The crystal's structure or ground state is in some doubt; see the notes after the results.", "structure": {"cell": {"a": 4.843, "b": 7.312, "c": 8.788, "alpha": 91.27, "beta": 97.17, "gamma": 92.08}, "sites": [["Eu", "2i", 0.2359, 0.4863, 0.2264], ["Mo", "2i", 0.2652, 0.9891, 0.2641], ["P", "2i", 0.1928, 0.7646, 0.5711], ["P", "2i", 0.2989, 0.2211, 0.9379], ["O", "2i", 0.097, 0.218, 0.3711], ["O", "2i", 0.1039, 0.067, 0.8672], ["O", "2i", 0.1598, 0.7558, 0.3922], ["O", "2i", 0.1882, 0.4138, 0.9272], ["O", "2i", 0.316, 0.5896, 0.6336], ["O", "2i", 0.3584, 0.9438, 0.6177], ["O", "2i", 0.3643, 0.1908, 0.1127], ["O", "2i", 0.4302, 0.7784, 0.1393]], "relaxed_in": "r²SCAN+U (U = 2.7 eV on Mo)", "starting_structure": "a calculated one, made by putting other elements into a structure from the Materials Project or the Crystallography Open Database and relaxing it with the learned potential PET-OMat"}, "values": {"filled_shells": {"Eu 5d": {"electrons_per_atom": 0.9, "centre_eV": -5.02, "lower_mark_eV": -7.9, "upper_mark_eV": -2.7}, "Eu 4f": {"electrons_per_atom": 6.4, "centre_eV": -0.84, "lower_mark_eV": -1.3, "upper_mark_eV": -0.4}, "Mo 4d": {"electrons_per_atom": 3.9, "centre_eV": -3.54, "lower_mark_eV": -7.9, "upper_mark_eV": -0.4}, "P 3p": {"electrons_per_atom": 1.0, "centre_eV": -6.82, "lower_mark_eV": -7.9, "upper_mark_eV": -4.2}, "O 2p": {"electrons_per_atom": 5.0, "centre_eV": -4.59, "lower_mark_eV": -7.9, "upper_mark_eV": -2.4}}, "states_at_the_fermi_level_per_eV_per_atom": 0.57, "mean_states_per_eV_per_atom_in_ranges_from_the_fermi_level": {"−1.5 to 0 eV": 0.48, "−0.3 to 0 eV": 0.26, "0 to 0.3 eV": 0.29, "0 to 1.5 eV": 0.057}, "shares_at_the_fermi_level_percent": {"Eu 4f": 68, "Mo 4d": 17, "O 2p": 13, "P 3p": 1, "the rest": 2}, "states_at_the_fermi_level_per_eV_per_atom_of_its_element": {"Eu 5d": 0.014, "Eu 4f": 4.63, "Mo 4d": 1.19, "P 3p": 0.018, "O 2p": 0.11}}, "ground_state": {"method": "r²SCAN+U", "program": "our DFT code", "energy_above_hull_meV_per_atom": 8, "magnetic_order": "ferromagnetic"}, "notes_on_the_results": {"notes": ["Within 1.5 eV of the Fermi level the density of states, per eV and atom and averaged over about 0.1 eV, is highest (1.19) at −0.60 eV. It stays above half of that from −0.72 to −0.48 eV. Within 1.5 eV of the Fermi level it is lowest (0.000) at the upper end of that range.", "The remaining notes are on the crystal's structure and ground state.", "The crystal's relaxation began in space group C2/m with 12 atoms in the primitive cell, and didn't keep that symmetry.", "The crystal lies 8 meV per atom above another structure of this formula, one built by analogy with a form of SrTiP₂O₈, in space group C2/c.", "Its Eu has a moment of about 6 μB, which marks it as trivalent, or nearly so. The real trivalent ion has no moment in its ground state, since its orbital moment, which is left out here, cancels its spin. r²SCAN+U also puts its one empty majority-spin 4f level at or just above the Fermi level, which closes any real gap or makes it far too narrow.", "The electrons with a U may settle in several states, and this is the lowest that a search found in this cell.", "The ground state's Fermi level lies about 0.2 eV below a gap of about 3.1 eV, with 2 holes between them for every 24 atoms. r²SCAN puts europium's filled 4f states too high, which often closes a gap, and then makes its magnetic order unreliable. In that functional the crystal's electrons nearly fill whole bands, so the real one may well be a semiconductor."]}, "run_times": {"this_property": ["Our DFT code, r²SCAN+U single point with density of states, with its SCF unconverged (48 atoms, 100 k-points, 576-point k-mesh for the density of states, spin-polarised): 18 min on 16 vCPUs (AMD EPYC).", "Our DFT code, r²SCAN+U single point with density of states (48 atoms, 100 k-points, 576-point k-mesh for the density of states, spin-polarised): 31 min on 32 vCPUs (Intel Xeon).", "Together these used 21 vCPU-hours."]}}